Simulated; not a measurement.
{"formula": "Mo3SCl7", "space_group": "Cm", "property": "effective masses", "method": {"name": "r²SCAN+U+rVV10 without spin–orbit coupling or phonons, as the bare bands' conductivity masses, averaged over each edge's carriers at 300 K", "program": "The DFT code and BoltzTraP2 26.3.1"}, "notes": ["The layers lie in the ab plane.", "A carrier's mass is the harmonic mean over directions.", "The distance to the next band is the least at one k-point, among the states within 0.1 eV of the edge.", "The masses are averaged over magnetic domains.", "The moments are held in their order, which a real crystal may have lost at 300 K. Another order, even of nearly the same energy, can halve or double a heavy mass.", "These masses can depend strongly on the U, and with the same U two codes differed by a quarter in one of our tests. Real carriers in such a crystal may hop as small polarons, which are left out.", "The remaining notes are on the crystal's structure and ground state.", "r²SCAN+U+rVV10 can choose the wrong magnetic order, or give one to a crystal that really has none."], "caution": "Some of these results are doubtful; see the notes after them.", "values": {"electron_mass_mₑ": 2.6, "electron_masses_by_direction_mₑ": {"at 4° from a": 1.3, "along b": 3.2, "at 4° from the normal to the ab plane": 11}, "electron_mass_within_layers_mₑ": 1.9, "electron_density_of_states_mass_mₑ": 3.9, "effective_density_of_conduction_states_at_300_K_per_cm3": 1.9e+20, "distance_to_the_next_conduction_band_of_its_spin_eV": 0.06, "hole_mass_mₑ": 4.6, "hole_masses_by_direction_mₑ": {"at 5° from a": 3.6, "at 5° from the normal to the ab plane": 4.7, "along b": 6.2}, "hole_mass_within_layers_mₑ": 4.5, "hole_density_of_states_mass_mₑ": 4.0, "effective_density_of_valence_states_at_300_K_per_cm3": 2e+20, "distance_to_the_next_valence_band_of_its_spin_eV": 0.04}, "structure": {"cell": {"a": 12.381, "b": 7.234, "c": 8.518, "beta": 137.02}, "sites": [["Mo", "2a", 0, 0, 0], ["Mo", "4b", 0.2388, 0.2477, -0.0017], ["S", "2a", 0.0416, 0, 0.7588], ["Cl", "2a", 0.4397, 0, 0.2367], ["Cl", "2a", 0.5423, 0, 0.765], ["Cl", "2a", 0.9559, 0, 0.2542], ["Cl", "4b", 0.2024, 0.2441, 0.2476], ["Cl", "4b", 0.2901, 0.2601, 0.7658]], "relaxed_in": "r²SCAN+U+rVV10 (U = 2.7 eV on Mo)", "starting_structure": "a calculated one from the Alexandria database"}, "ground_state": {"method": "r²SCAN+U+rVV10", "program": "dft", "energy_above_hull_meV_per_atom": 16, "magnetic_order": "antiferromagnetic"}, "notes_on_the_results": {"notes": ["The magnetic cell is twice as large as the crystal's primitive cell. That folds the bands, so the next band can be the same one, brought from another wavevector.", "The remaining notes are on the crystal's structure and ground state.", "The crystal's relaxation moved far from the starting structure.", "In rougher runs, whose k-points may differ, another magnetic order lies only 2.9 meV per Mo above the one that is given, and has a gap in r²SCAN+U+rVV10 that is about 0.4 eV narrower.", "In its magnetic order, a distortion strains the crystal by up to 0.4% and shifts atoms by up to 0.02 Å, which is averaged out in the structure that is given.", "A U works against bonds between atoms of Mo or W, and favours moments in their place. In this crystal, atoms of Mo or W have moments, and their polyhedra share edges or faces. Not all such neighbours really bond. But if these do, their moments, their couplings and the gap may be false, and a form with shorter bonds may be more stable.", "The gap in r²SCAN+U+rVV10 may be too narrow, but a U on Mo or W can also open a gap in a crystal that is really a metal."], "on_the_method": {"known_error": "We have no test on magnets or on bands as narrow as its holes', whose masses depend strongly on the functional and the U, and whose real carriers often hop as small polarons."}}, "run_times": {"this_property": ["r²SCAN+U+rVV10 single point with band energies, 5 runs (22 atoms, 90 k-points, spin-polarised): from 1.8 min (bands at 55 k-points) to 4.0 min (bands at 270 k-points) on 16 vCPUs, summing to 15 min.", "BoltzTraP2, band interpolation and Boltzmann transport (22 atoms, 20 bands, 586 irreducible k-points): 10 s on 4 vCPUs (Intel Xeon).", "Together these used 3.9 vCPU-hours."]}}